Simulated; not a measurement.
{"formula": "Co2As", "space_group": "P-62m", "property": "optical response and colour of a metal", "method": {"name": "r²SCAN", "program": "dft", "known_error": "In our tests on 21 metals, its reflectance near 633 nm missed the measured one by 4 percentage points in the median, but by 19 to 28 in copper, TiN and AuAl₂, and in an earlier test by 38 in VN."}, "notes": ["The spectrum is that of independent particles, without local fields or spin–orbit coupling. The free electrons' damping isn't calculated, but taken as 0.1 eV. The transitions between bands are smeared by 0.1 eV, and their lifetimes, which would smooth peaks and dips, are left out.", "A reflectance is a flat surface's at normal incidence, and the colour is that of its mirror reflection in daylight. They and ε are means over polarisations. The film is free-standing and has that mean ε, and the sunlight is AM1.5G. The sphere is far smaller than the wavelength, and a value for a range is a mean over photon energy.", "These are the figures of the magnetic order that is given, and can change much with that order. The plasma energy and colour can be far off if the moments are false.", "The lowest plasmon is taken as the first energy at which ε₁ rises through zero with an ε₂ under 2, or under 5 if that zero is sharp. The strongest peak of energy loss can lie far higher. Over 8 eV ε₁ often grazes zero, so the plasmon can be many eV wide, and another zero could have counted. Its energy hasn't been tested against measurement.", "The remaining notes are on the crystal's structure and ground state.", "A real form can lie above another if it is made at high pressure or temperature. DFT can also misrank two forms, as r²SCAN puts rutile above anatase, and hcp Co above bcc.", "r²SCAN puts the magnetic metals Cr, Fe and Co too low in energy beside many of their compounds, so one that has been made can seem unstable, most of all where that element is among its competing phases.", "r²SCAN can give a metal moments that are too large, or that the real one lacks, and can choose the wrong order."], "caution": "The crystal's structure or ground state is in some doubt; see the notes after the results.", "structure": {"cell": {"a": 11.763, "c": 3.637}, "sites": [["Co", "3f", 0.2042, 0, 0], ["Co", "3f", 0.688, 0, 0], ["Co", "3g", 0.3728, 0, 0.5], ["Co", "3g", 0.8732, 0, 0.5], ["Co", "6j", 0.1767, 0.455, 0], ["Co", "6k", 0.1735, 0.6258, 0.5], ["As", "1a", 0, 0, 0], ["As", "2c", "1/3", "2/3", 0], ["As", "3f", 0.4935, 0, 0], ["As", "6k", 0.1589, 0.8223, 0.5]], "relaxed_in": "r²SCAN", "starting_structure": "a measured one from the Crystallography Open Database"}, "values": {"unscreened_plasma_energy_of_free_electrons_eV": 1.44, "least_unscreened_plasma_energy_over_polarisations_eV": 1.22, "polarisation_of_plasmon_and_onset": "along c", "lowest_plasmon_eV": 21.72, "interband_onset_eV": null, "reflectance_percent": {"450 nm": 52, "550 nm": 54, "633 nm": 54, "650 nm": 54}, "permittivity_at_633_nm": {"ε1": 5.1, "ε2": 24}, "interband_ε2": {"0.5 eV": 44, "0.75 eV": 37, "1 eV": 37, "1.25 eV": 32, "1.5 eV": 29, "2 eV": 24, "3 eV": 15, "5 eV": 7.8}, "colour_CIELAB": {"L*": 78, "a*": -1, "b*": 2, "C*": 2}, "sunlight_absorbed_by_an_opaque_piece_percent": 45, "daylight_through_a_10_nm_film_percent": 20, "width_of_hyperbolic_range_eV": 0.0, "absorption_of_a_small_sphere_in_water_um2_per_um3": {"400 to 700 nm": 13, "700 to 1350 nm": 4.0}, "mean_interband_ε2_from_800_to_2500_nm": 35}, "ground_state": {"method": "r²SCAN", "program": "dft", "energy_above_hull_meV_per_atom": 133, "magnetic_order": "ferrimagnetic"}, "notes_on_the_results": {"notes": ["The free electrons' plasma energy is 1.44 eV (1.2 across c and 1.8 along c). The plasmon is given for light polarised along c, where the crystal conducts best. That polarisation's ε₁ first rises through zero at 0.26 eV, but with an ε₂ of 60 that is too damped to count as a plasmon. The lowest zero that is sharp, or has little loss, is the plasmon at 21.72 eV.", "For light polarised along c, the ε₂ of the transitions between bands is already over 1 at 0.3 eV, the lowest energy that is looked at, so no onset is given. A clear window, in which it stays under 1 just above the plasmon, is looked for only where the plasmon lies under 5 eV.", "At 633 nm, depending on the polarisation, it reflects 55% across c and 52% along c, a contrast of 2 points by the unrounded values.", "The absorption of a small sphere of it in water has no strong, clear peak between 0.5 and 5 eV, but rises to 49 μm² per μm³ by 5 eV. The sphere's plasmon needs ε₁ near −3.5 and a small ε₂.", "From 6.46 eV to 6.92 eV, ε₁ is negative for one polarisation and positive for another, and that is the widest of several such stretches. But to count as hyperbolic it has to be larger in size than ε₂ in both, and no such range is 0.05 eV wide. Within that stretch it comes nearest at 6.77 eV, where ε is −0.51 + 7.3i across c and 0.55 + 7.8i along c.", "The remaining notes are on the crystal's structure and ground state.", "Another structure of this formula, one built by analogy with a form of Co₂P, in space group Pnma, lies 6 meV per atom below the crystal."]}, "run_times": {"this_property": ["r²SCAN single point with independent-particle optics (36 atoms, 350 k-points, 561 bands, k·p interpolation between the k-points, spin-polarised): 14 min on 16 vCPUs (AMD EPYC)."]}}